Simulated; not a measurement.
{"formula": "KSb", "space_group": "P2_1/c", "property": "relaxed structure and ground state", "method": {"name": "revPBE+D3", "program": "dft", "in_general": "The crystal is relaxed with density functional theory in a plane-wave PAW code, using revPBE+D3, with spin. That is revPBE, a GGA functional, with the D3(BJ) correction for dispersion forces. DFT starts from a learned potential's guess (PET-MAD or PET-OMat) where that lies near the starting structure, and from the starting structure too where the guess goes far. A few collinear magnetic orders are tried wherever a moment survives, and the relaxation keeps the starting symmetry unless such an order lowers it. All this is at 0 K, for perfectly ordered crystals, without zero-point energy, spin–orbit coupling or a Hubbard U."}, "structure": {"cell": {"a": 7.078, "b": 6.909, "c": 13.235, "beta": 115.39}, "sites": [["K", "4e", 0.2227, 0.1013, 0.3331], ["K", "4e", 0.2356, 0.6653, 0.5323], ["Sb", "4e", 0.3109, 0.1651, 0.6196], ["Sb", "4e", 0.3192, 0.6025, 0.2887]], "relaxed_in": "revPBE+D3", "starting_structure": "a measured one from the Crystallography Open Database", "before_relaxation": {"space_group": "P2_1/c", "cell": {"a": 7.156, "b": 6.917, "c": 13.355, "beta": 115.17}, "sites": [["K", "4e", 0.2189, 0.101, 0.3318], ["K", "4e", 0.2395, 0.6668, 0.5317], ["Sb", "4e", 0.3191, 0.1662, 0.6231], ["Sb", "4e", 0.3222, 0.6009, 0.2865]]}}, "values": {"volume_Å3_per_atom": 36.54, "density_g_per_cm3": 3.65, "formation_energy_eV_per_atom": -0.402, "band_gap_eV": 0.8, "least_direct_gap_eV": 0.82, "magnetic_order": "none"}, "measured": ["Measured at an unlisted temperature: a = 7.156 Å, b = 6.917 Å, c = 13.355 Å and β = 115.17° (Zeitschrift für Kristallographie 155, 307, 1981; COD 8103558). The relaxed volume is 2.3% smaller. In the measured cell, the relaxed fractional coordinates put every atom within 0.06 Å of its measured place."], "notes_on_the_results": {"notes": ["Relaxed KSb: space group P2_1/c, 16 atoms in the primitive cell, 36.54 Å³ per atom, 3.65 g/cm³", "Neighbours: K1 has 6 Sb at 3.47 to 3.63 Å and 2 K at 3.82 and 3.98 Å [1 more Sb at 4.19 Å]. K2 has 6 Sb at 3.54 to 3.70 Å and 3 K (2 at 3.82 and 1 at 3.98 Å) [1 more Sb at 4.34 Å]. Sb1 has 2 Sb at 2.86 and 2.88 Å (109° apart) and 6 K at 3.53 to 3.70 Å [1 more K at 4.34 Å]. Sb2 has 2 Sb at 2.86 and 2.88 Å (114° apart) and 6 K at 3.47 to 3.63 Å [1 more K at 4.19 Å].", "Formation energy: −0.402 eV per atom, from bcc K (space group Im-3m) and rhombohedral Sb (space group R-3m).", "Magnetism: no moments survive from a start with parallel spins.", "Band gap (revPBE+D3): 0.80 eV, indirect, from a point near k = (0.17, 0, 0.28) to a point near k = (0.24, 0.01, −0.01). At their nearest, the two edges' k-points lie 0.14 Å⁻¹ apart. The least direct gap is 0.82 eV, at a point near k = (0.23, 0, 0.02). Here k is in the reciprocal axes of the conventional cell."]}, "run_times": {"this_calculation": ["revPBE+D3 single point (16 atoms, 18 k-points, spin-polarised): 38 s on 4 vCPUs (Intel Xeon).", "revPBE+D3 relaxation, 2 runs (16 atoms): 7 s (72 k-points, 2 steps) and 12 s (36 k-points, 9 steps) on 16 vCPUs (AMD EPYC).", "revPBE+D3 single point with band energies, 3 runs (16 atoms, 48 k-points): from 7 s (bands at 35 k-points) to 11 s (bands at 92 k-points) on 16 vCPUs (AMD EPYC), summing to 28 s.", "s-dftd3, D3 dispersion energies at several volumes (16 atoms): 2 s on 4 vCPUs (AMD EPYC).", "Together these used 15 vCPU-minutes."]}}